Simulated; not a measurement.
{"kind": "the pinning of a ferroelectric domain wall by a point defect", "material": "AlN", "phase": "wurtzite (P6₃mc), whose non-polar parent has flat hexagonal layers. That phase is assumed, and needn't be the stable one, nor switch in practice", "condition": "on its own relaxed lattice", "wall": "180° wall on (10-10), the zigzag inversion boundary IDB*", "defect": "Zr in place of Al, with a charge of +1", "site": "at (0.333, 0.667, 0) of the non-polar parent's cell", "method": "Plane-wave PAW DFT at 0 K, with no applied field and no zero-point energy, in our DFT code, whose builds are named with the runs below. The main method is r²SCAN+rVV10, on whose forces the structures were relaxed. The periodic cell has 216 sites and two walls, and is 24 Å long. Its vectors are held at the clean cell's, midway through a step. The defect repeats every 9.3 Å along the wall, one to 93 Å², and every energy is for that area. A uniform background balances its charge, with no correction. Its images make a charged sheet, whose field can attract a wall that is more polarisable than a domain. One wall was put at 4 places, 2.7 Å apart. At each, the defect began on its own site, wherever the switching had carried that, and its diffusion wasn't searched. Deep in a domain the defect lies 7.2 Å or more from either wall. Each time DFT relaxed it, the learned potential PET-MAD then relaxed 11 shaken copies, and DFT tried the lowest other forms that it found, and those from the wall's other places, if any. A wall's stated distance leaves out any slide or lean of under a fifth of a step. At its lowest place, the host's moves and any empty site count from a clean cell whose wall lies only about there, which can shift them by 0.1 Å or more. A climbing elastic band joins each place to the next. It began on the clean wall's path, and on another too where PET-MAD found a lower one from other orders of the moving rows. The wall was held flat, so that all the rows of atoms in one plane reverse together, and PET-MAD proposed the band's steps. A wall that moves row by row meets lower barriers. The values in r²SCAN, PBEsol, LDA and HSE06 are single points on the main method's structures, stretched to each one's own lattice, which tend to agree better than separate relaxations would. Our DFT code's energies are on a shifted 2×2×1 k-mesh, at a cutoff of 540 eV (510 in HSE06). Its search for lower electronic states was on for each of those points, which were closed shells, without spin.", "numerical_checks": "For 55 cases in AlN, GaN and ZnO, a cell of 1.5 or 2 times the area, with longer columns, changed 54 bindings by 0.012 eV on average (7% of their mean size, and 0.15 eV at most, though some under 0.04 eV rose by half or more), and one by 0.22 eV, or 46% (GaN's N vacancy with a charge of +3, which took another form in the wider cell). But the barrier through the defect, less the clean wall's, fell in 46 of the 47 that have one, on average by about 100% of its mean size, and in nine enough to change its sign. For three defects in PbTiO₃, at 2.25 times the area, those two changes were 27% and 87%. For six at HfO₂'s Pbca wall, at twice the area, they were 7% and 104%, and for a charged vacancy the second changed sign. At another of HfO₂'s (010) walls three bindings fell by 8 to 38%, most for a charged vacancy that had held the wall partway through a step. So barriers, and such bindings, hold only for the cell that is named. Other walls of fluorites, and the niobates, hadn't been compared so. In 16 cases VASP's bindings on the same structures differed by 4% on average. Three times as many shaken copies changed none of 15 defects in AlN, HfO₂ and PbTiO₃ by over 1 meV, but shakes can miss a lower form altogether. Only fluorites can have had such starts, and the method says if they did. ", "series": ["The 180° wall on (10-10), the zigzag inversion boundary IDB*, in AlN, on its own relaxed lattice, with a defect at (0.333, 0.667, 0) of the non-polar parent's cell, in a supercell of 216 sites, changing the defect", "The 180° wall on (10-10), the zigzag inversion boundary IDB*, in AlN, with Zr in place of Al, with a charge of +1, at (0.333, 0.667, 0) of the non-polar parent's cell, changing the cell's width"], "lab_check": "No measured barrier or binding energy was found, nor any directly measured wall energy, so those are unchecked. The main method met five of six marks on walls' structure and gap, which were set beforehand. At GaN's (10-10) wall one domain's Ga layers lie 7.5 pm along c from the other's N layers, against a measured 8 ± 1 (7% less), and the wall expands by 4.7 pm, against 0 ± 4, which is the miss (1.7% of the planes' spacing; Labat et al., doi:10.1021/acsnano.5b03857). That plane is lower than (11-20), as is seen. The gap there is unchanged within 0.4%, where luminescence suggests a fall of 0.55% (arXiv:1607.04036). That met its mark only barely, so small changes of a gap shouldn't be trusted. In GaN with 31% Sc, the steps between facing columns are 2% larger for the metals, and 15% smaller for N, than those imaged in a film that its authors modelled at that share (arXiv:2312.08645).", "frame": "The wall lies in the xy plane, with the domain A above it and B below, and a step moves it upwards, so that B grows. From the non-polar parent, A's cations are shifted against its anions towards +x, and B's towards −x, and at a 90° wall both towards +z as well. A row is a line of atoms along x.", "meanings": "The binding energy is how far the lowest of the wall's places lies below the defect deep in the domain that it prefers. It's about zero or negative for a defect that repels the wall. The highest climb is the largest rise from any place to a later one as the wall passes, where steps beyond those calculated are taken to have the clean barrier.", "binding_energy_eV": {"r²SCAN+rVV10": 0.016, "r²SCAN": 0.017, "PBEsol": 0.032, "LDA": 0.036, "HSE06": 0.028}, "energy_deep_in_B_less_that_deep_in_A_eV": {"r²SCAN+rVV10": 0.0, "r²SCAN": 0.0, "PBEsol": 0.0, "LDA": 0.0, "HSE06": 0.0}, "clean_wall's_barrier_eV": {"r²SCAN+rVV10": 3.109, "r²SCAN": 3.11, "PBEsol": 2.868, "LDA": 2.976, "HSE06": 3.071}, "barrier_of_the_step_through_the_defect_upwards_and_downwards_eV": {"r²SCAN+rVV10": [2.844, 2.844], "r²SCAN": [2.838, 2.845], "PBEsol": [2.599, 2.599], "LDA": [2.707, 2.699], "HSE06": [2.786, 2.786]}, "highest_climb_to_pass_the_defect_upwards_and_downwards_eV": {"r²SCAN+rVV10": [3.188, 3.182], "r²SCAN": [3.187, 3.18], "PBEsol": [2.955, 2.933], "LDA": [3.07, 3.043], "HSE06": [3.155, 3.137]}, "agreement": "The methods agree on the sign of the defect's binding energy to the wall, and span 56% of the largest value. The methods agree on the sign of the barrier of the step through the defect, as the mean of its two directions, less the clean wall's, and span 7% of the largest value. The methods agree on the sign of the highest climb to pass the defect, in the harder direction, less the clean wall's barrier, and span 17% of the largest value.", "as_the_wall_passes": {"states": ["defect deep in A", "wall 3.6 Å below the defect", "top of band 1", "wall 0.9 Å below the defect", "top of band 2", "wall 1.8 Å above the defect", "top of band 3", "wall 4.5 Å above the defect", "defect deep in B"], "energies_eV": {"r²SCAN+rVV10": [0.0, 0.021, 3.092, -0.016, 2.828, -0.016, 3.171, -0.01, 0.0], "r²SCAN": [0.0, 0.02, 3.093, -0.01, 2.828, -0.017, 3.17, -0.01, 0.0], "PBEsol": [0.0, 0.021, 2.85, -0.032, 2.567, -0.032, 2.924, -0.009, 0.0], "LDA": [0.0, 0.021, 2.956, -0.036, 2.671, -0.028, 3.033, -0.009, 0.0], "HSE06": [0.0, 0.023, 3.045, -0.028, 2.758, -0.028, 3.127, -0.01, 0.0]}}, "in_r²SCAN+rVV10": {"clean_wall_energy_mJ_per_m2": 257, "single_domain": {"lattice_Å": {"a": 3.104, "c": 4.973}, "change_of_polarisation_as_the_wall_passes_by_Berry_phases_µC_per_cm2": 269.7}, "deep_in_A": {"Zr in place of Al": {"distances_to_the_nearest_counter_ions_Å": [2.03, 2.03, 2.04, 2.07, 2.91], "Bader_charge": 2.3}, "furthest_move_of_a_host_atom": "N, by 0.18 Å"}, "deep_in_B": {"Zr in place of Al": {"distances_to_the_nearest_counter_ions_Å": [2.03, 2.03, 2.04, 2.07, 2.92], "Bader_charge": 2.3}, "furthest_move_of_a_host_atom": "N, by 0.17 Å"}, "at_the_lowest_of_the_wall's_places": {"Zr in place of Al": {"distances_to_the_nearest_counter_ions_Å": [2.03, 2.03, 2.03, 2.12, 2.73], "Bader_charge": 2.32}, "furthest_move_of_a_host_atom": "N, by 0.19 Å"}}, "from_the_last_filled_level_to_the_first_empty_one_on_the_k-mesh_deep_in_A_deep_in_B_and_at_the_lowest_place_eV": {"about": "The charged sheet bends the bands across this cell, which can narrow these by 1 eV or more, and in a squat cell its images can widen them. So they're neither the crystal's gap nor a lone defect's level.", "r²SCAN+rVV10": [4.24, 4.24, 3.85], "HSE06": [5.12, 5.11, 4.72], "with_the_walls_and_no_defect": {"r²SCAN+rVV10": 5.5, "HSE06": 6.26}}, "structure_in_r²SCAN+rVV10": {"about": "The atoms within 3.9 Å of the defect at the lowest of the wall's places, in Å from it.", "atoms": ["Zr 0.000 0.000 0.000", "N -0.450 1.707 0.998", "N -0.450 -1.707 0.998", "N 0.116 0.000 -2.031", "N 2.115 0.000 -0.004", "N -2.728 0.000 0.018", "Al 2.056 0.000 -1.916", "Al -2.344 -1.618 0.943", "Al -2.344 1.618 0.943", "Al 0.202 -3.158 0.031", "Al 0.202 3.158 0.031", "Al 0.207 -1.587 2.769", "Al 0.207 1.588 2.769", "Al 2.709 -1.562 0.898", "Al 2.709 1.562 0.898", "Al -0.491 1.594 -2.803", "Al -0.491 -1.595 -2.803", "Al -2.944 0.000 -1.890", "N -0.393 0.000 3.584", "N 0.098 3.095 -1.847", "N 0.098 -3.095 -1.847", "N 2.098 -1.553 2.686", "N 2.098 1.553 2.686", "N 2.115 -3.103 0.023", "N 2.115 3.103 0.023"]}, "run_times": ["r²SCAN+rVV10 relaxation of the unit cell in our DFT code, with starts or steps proposed by the learned potential PET-MAD, and its Berry phases (4 atoms): 26 s on 8 vCPUs (AMD EPYC).", "r²SCAN+rVV10 relaxations and elastic bands of a clean wall in our DFT code, with starts or steps proposed by the learned potential PET-MAD (36 atoms): 259 s on 8 vCPUs (AMD EPYC).", "r²SCAN+rVV10 single points in our DFT code, with a search for lower electronic states, 3 runs (36 to 216 atoms): 39 to 1,156 s each on 8 vCPUs (AMD EPYC).", "r²SCAN+rVV10 relaxations and elastic bands of the clean wall in the defect's cell, in our DFT code, with starts or steps proposed by the learned potential PET-MAD (216 atoms): 1,138 s on 16 vCPUs (AMD EPYC).", "r²SCAN+rVV10 relaxations of the defect with the wall at one place, in our DFT code, with starts or steps proposed by the learned potential PET-MAD, 6 runs (216 atoms): 123 to 146 s each on 8 vCPUs (AMD EPYC).", "r²SCAN+rVV10 relaxations in our DFT code, where the defect's forms at the wall's places differed, from each other's: 5 s on 8 vCPUs (AMD EPYC).", "r²SCAN+rVV10 elastic bands of one step of the wall, in our DFT code, with starts or steps proposed by the learned potential PET-MAD, 3 runs (216 atoms): 979 to 1,169 s each on 8 vCPUs (AMD EPYC).", "r²SCAN relaxation of the unit cell in our DFT code, with starts or steps proposed by the learned potential PET-MAD, and its Berry phases (4 atoms): 22 s on 8 vCPUs (AMD EPYC).", "r²SCAN single points in our DFT code, with a search for lower electronic states, 2 runs (216 atoms): 166 to 796 s each on 8 vCPUs (AMD EPYC).", "PBEsol relaxation of the unit cell in our DFT code, with starts or steps proposed by the learned potential PET-MAD, and its Berry phases (4 atoms): 20 s on 8 vCPUs (AMD EPYC).", "PBEsol single points in our DFT code, with a search for lower electronic states, 2 runs (216 atoms): 149 to 262 s each on 8 vCPUs (AMD EPYC).", "LDA relaxation of the unit cell in our DFT code, with starts or steps proposed by the learned potential PET-MAD, and its Berry phases (4 atoms): 17 s on 8 vCPUs (AMD EPYC).", "LDA single points in our DFT code, with a search for lower electronic states, 2 runs (216 atoms): 111 to 209 s each on 8 vCPUs (AMD EPYC).", "HSE06 relaxation of the unit cell in our DFT code, with starts or steps proposed by the learned potential PET-MAD (4 atoms): 19 s on 8 vCPUs (AMD EPYC).", "HSE06 single points in our DFT code, with a search for lower electronic states, 2 runs (216 atoms): 57 to 103 s each on one H200."]}